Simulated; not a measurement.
{"formula": "Cr2Pt5Al", "space_group": "Pbam", "property": "Bader charges", "method": {"name": "r²SCAN, with Bader's analysis of the density", "program": "our DFT code", "known_error": "In our tests on over 100 crystals, our DFT code's and VASP's mean charges of an element differed by 0.01 e in the median, and by about 0.3 e at most, in perchlorates, where our DFT code's match a calculation with all the electrons."}, "notes": ["Sites are numbered by element in the order of the structure's list, and are given only where an element's atoms differ by 0.05 e or more.", "A Bader charge is not an oxidation state: in a salt it's usually smaller, and in an alloy it also counts how the atoms share the space.", "Our own script averages the atoms' charges, and gives any maximum of the density on a bond between two like atoms of a non-metal or metalloid to those atoms.", "Electrons between the atoms, as in an electride, count as an atom's unless the density has a maximum there.", "The values leave out spin–orbit coupling.", "The remaining notes are on the crystal's structure and ground state.", "r²SCAN puts the magnetic metals Cr, Fe and Co too low in energy beside many of their compounds, so one that has been made can seem unstable, most of all where that element is among its competing phases.", "r²SCAN can give a metal moments that are too large, or that the real one lacks, and can choose the wrong order."], "structure": {"cell": {"a": 5.447, "b": 10.826, "c": 3.984}, "sites": [["Cr", "4g", 0.2067, 0.1351, 0], ["Pt", "2b", 0, 0, 0.5], ["Pt", "4g", 0.2102, 0.3886, 0], ["Pt", "4h", 0.0443, 0.7416, 0.5], ["Al", "2d", 0, 0.5, 0.5]], "relaxed_in": "r²SCAN", "starting_structure": "a calculated one from the Alexandria database"}, "values": {"mean_charges_e": {"Cr": 1.11, "Pt": -0.88, "Al": 2.15}, "charges_of_unlike_sites_e": {"Pt1": -0.85, "Pt2": -1.03, "Pt3": -0.73}, "mean_basin_volumes_Å3": {"Cr": 9.6, "Pt": 18.6, "Al": 5.0}}, "ground_state": {"method": "r²SCAN", "program": "our DFT code", "energy_above_hull_meV_per_atom": 25, "magnetic_order": "ferromagnetic"}, "run_times": {"this_property": ["Our DFT code, r²SCAN single point with Bader charges (16 atoms, 378 k-points, spin-polarised): 58 s on 16 vCPUs (Intel Xeon)."]}}